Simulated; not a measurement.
{"formula": "K4BeP2", "space_group": "R-3m", "property": "point defect", "of": {"defect": "Be vacancy"}, "method": {"name": "HSE06 supercell at one k-point, with the atoms held where r²SCAN+rVV10 left them after a search in PBEsol, and corrected for its size", "program": "VASP 6.6.1, with our DFT code for the band gap and the permittivities, and pydefect 0.10.1 for the correction"}, "notes": ["Charges from +2 to −2 were calculated, in a supercell of 56 atoms whose images lie 11.1 Å apart. There, at one mean-value k-point, away from Γ, VASP relaxed 20 defect structures with PBEsol, and then, with r²SCAN+rVV10, the best at each charge that the defect held. A relaxation stops, often at its first step in the second functional, once it is predicted to gain under 4 meV more in the first or 8 meV in the second, and that gain is counted. One that runs out of steps may have up to 50 meV left. The size correction (after Kumagai and Oba) uses a static permittivity of 6.4 to 10.0 by axis.", "Each charge's spin was chosen at a k-point that splits degenerate levels, and in PBEsol unless another came close there, so a higher one may be the true one.", "The remaining notes are on the crystal's structure and ground state.", "The gap in r²SCAN+rVV10 is typically 20 to 30% too narrow, by our tests."], "caution": "Some of these results are doubtful; see the notes after them.", "values": {"host_band_gap_eV": 1.89, "stable_charges": [2, 1, 0], "transition_levels": [{"charges": "+2/+1", "above_valence_band_eV": 0.19, "below_conduction_band_eV": 1.7}, {"charges": "+1/0", "above_valence_band_eV": 1.08, "below_conduction_band_eV": 0.8}]}, "structure": {"cell": {"a": 5.529, "c": 25.056}, "sites": [["K", "6c", 0, 0, 0.2085], ["K", "6c", 0, 0, 0.3761], ["Be", "3a", 0, 0, 0], ["P", "6c", 0, 0, 0.0791]], "relaxed_in": "r²SCAN+rVV10", "starting_structure": "a measured one from the Crystallography Open Database"}, "ground_state": {"method": "r²SCAN+rVV10", "program": "our DFT code", "energy_above_hull_meV_per_atom": 0, "magnetic_order": "none"}, "notes_on_the_results": {"notes": ["VASP then ran HSE06 on five of the defect's structures and on the perfect cell, with the atoms held. Those are the states that were stable in r²SCAN or might become so, and the hybrid hasn't tested any other charge. The valence-band top is the perfect cell's highest level, moved by r²SCAN's step from its k-point to the true top, and the gap of 1.9 eV is HSE06's by our DFT code.", "As the Fermi level rises through the gap, the defect's charge goes from +2 to +1, then 0. (+2/+1) lies 0.19 eV above the valence-band top and 1.70 eV below the conduction-band bottom. (+1/0) lies 1.08 eV above the valence-band top and 0.80 eV below the conduction-band bottom. No negative state was found to be stable in the gap (though the crossing (0/−1) lies only 0.23 eV inside the conduction band).", "Counting from the valence-band top, the study from r²SCAN+rVV10's energies, in the same gap, has (+2/+1) at 0.10 eV; (+1/0) at 1.00 eV.", "At a charge of 0, its 2 nearest P (at first 1.98 Å away) move about 0.8 Å inwards, and two P have formed a bond of 2.40 Å. At a charge of +1, with one unpaired electron and 77% of the atoms' spin on two P, its 2 nearest P (at first 1.98 Å away) move about 0.9 Å inwards, and two P have formed a bond of 2.20 Å. At a charge of +2, with two unpaired electrons and 82% of the atoms' spin on two P, its 2 nearest P (at first 1.98 Å away) move about 0.95 Å inwards, and two P have formed a bond of 2.08 Å.", "At a charge of 0 or above, the vacancy's holes can bond the anions around it in many ways. So further starting structures brought those anions together, or moved one towards the empty site. The most promising new structures, if any, were also relaxed in r²SCAN+rVV10, and count where it finds them clearly lower. A still lower one isn't ruled out. That near the valence-band top, and at so high a charge, (+2/+1) may not lie in the gap at all, given the error of the correction for the cell's size."], "on_the_method": {"known_error": "This sort of defect wasn't checked systematically, but donors' levels deeper than 0.1 eV were 0.3 eV from measured ones on average, and anion vacancies' 0.5 eV."}}, "run_times": {"this_property": ["Our DFT code, r²SCAN single point, 2 runs (7 atoms): 3 s (49 k-points) and 6 s (196 k-points) on 4 vCPUs (AMD EPYC).", "Our DFT code, r²SCAN single point with band energies, 2 runs (7 atoms, 49 k-points): 3 s (bands at 9 k-points) and 7 s (bands at 36 k-points) on 4 vCPUs (AMD EPYC).", "Our DFT code, HSE06 single point with band energies (7 atoms, 49 k-points, bands at 1 k-point): 20 s on 16 vCPUs (Intel Xeon).", "Our DFT code, r²SCAN single point with band energies (7 atoms, 108 k-points, bands at 4 k-points): 5 s on 4 vCPUs (Intel Xeon).", "Our DFT code, r²SCAN DFPT Γ-point phonons, permittivity and Born charges with their ground state (7 atoms, 108 k-points, further k-points of its own for the field's response): 24 s on 16 vCPUs (Intel Xeon).", "pydefect, finite-size charge corrections, 24 runs: 2 to 5 s each on 4 vCPUs, summing to 65 s.", "Its runs, timed or not, include those on the perfect crystal, and the semilocal search for the defect's structures."]}}